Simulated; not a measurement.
{"series": "on α-cristobalite SiO₂(101) with 4.9 single silanols per nm²: first GeCl₄ binds at O–H and loses Cl as HCl; then H₂O replaces the grafted group's Cl with OH, releasing HCl (three times); and in this step MCl₄ binds at the grafted group's O–H and loses Cl as HCl", "what_changes": "the central atom M", "about": "These values are gathered from the members' own records, and the series may have further members that aren't given here. A pair of members is compared in the methods that have both. The methods disagree on it if two put it in opposite orders, each by more than any stated margin, and it's otherwise too close to tell if one is within that margin. Signs are counted likewise. A percentage is null where the mean size is within the margin. Agreement between methods doesn't show that they're right.", "quantities": [{"quantity": "the barrier from the lowest earlier minimum on the surface to the saddle, in eV", "methods_and_checks": ["Plane-wave PAW DFT on slabs in VASP 6.6.1, with no zero-point terms. A learned potential proposed the structures, r²SCAN+rVV10 converged them, and any other method is a single point on those. This sort of step missed our check against measurements. Against 4 measured apparent activation energies, of silanes with silica's OH and of water with Al–CH₃, with zero-point terms added, r²SCAN+rVV10 was off by 0.27 eV on average (31% of their mean size), and too low in 2. On the same structures the error was 0.26 eV (30%) in HSE06-D3(BJ), 0.28 eV (33%) in rev-vdW-DF2, 0.48 eV (56%) in RPBE. Of 5 differences over 0.3 eV between those cases, r²SCAN+rVV10 had the right sign in 3, and was off by 0.45 eV (55%) on average. One reference was measured in supercritical CO₂, and one is our slope through two measured rates. No barrier of a metal precursor, or on a nitride, was checked. As a rough test of energies, one molecule's ligand exchanges in r²SCAN+rVV10 released this share of a whole cycle's measured heat, which includes the film's condensation: 72% for Al₂O₃. These checks, and any counts of repeated searches, are from calculations in our DFT code, another code. On our DFT code's structures for 81 cases, VASP's barriers and energies differed from that code's by a mean 0.016 eV in r²SCAN+rVV10 (1.4% of their mean size), by 0.009 eV or less in HSE06-D3(BJ) and RPBE (under 1%), and by 0.031 eV in rev-vdW-DF2 (3%). In the 38 quickest of 64 cases that were repeated whole, r²SCAN+rVV10's values differed by a median 0.013 eV (1%). But three of those searches ended with another path or site, and had values up to fourfold, or 1.5 eV, apart. RPBE has no dispersion term, so can put a state that dispersion binds, as it does a large adsorbed molecule, far too high. The methods' agreement is therefore also counted without it. A value “on a cluster” is a hybrid's on the slab, corrected to the named method on a cluster that is cut from it, and so isn't independent of that hybrid's."], "members": [{"member": "Si", "note": "Its own record lists a doubt.", "r²SCAN+rVV10": 0.82, "CCSD(T) on a cluster": 0.93, "HSE06-D3(BJ)": 0.84, "rev-vdW-DF2": 0.8, "RPBE": 1.04, "ωB97M-V on a cluster": 0.83}, {"member": "Ti", "r²SCAN+rVV10": 0.78, "CCSD(T) on a cluster": 0.87, "HSE06-D3(BJ)": 0.8, "rev-vdW-DF2": 0.69, "RPBE": 0.57, "ωB97M-V on a cluster": 0.9}, {"member": "Zr", "note": "Its own record lists a doubt.", "r²SCAN+rVV10": 1.01, "HSE06-D3(BJ)": 1.05, "rev-vdW-DF2": 0.94, "RPBE": 0.74, "ωB97M-V on a cluster": 1.13}], "agreement": {"margin": 0.03, "all methods but CCSD(T) on a cluster and RPBE and ωB97M-V on a cluster": {"on_each_member's_sign": {"agree": 3, "disagree": 0}, "on_each_pair's_order": {"agree": 3, "disagree": 0}}, "all methods": {"on_each_member's_sign": {"agree": 3, "disagree": 0}, "on_each_pair's_order": {"agree": 1, "disagree": 2}}, "HSE06-D3(BJ) against r²SCAN+rVV10": {"on_each_member's_sign": {"agree": 3, "disagree": 0}, "on_each_pair's_order": {"agree": 3, "disagree": 0}, "mean_difference": 0.0267, "mean_absolute_difference_as_percent_of_the_mean_size": 3.1, "mean_absolute_difference_in_changes_between_members_as_percent_of_their_mean_size": 8.7}, "rev-vdW-DF2 against r²SCAN+rVV10": {"on_each_member's_sign": {"agree": 3, "disagree": 0}, "on_each_pair's_order": {"agree": 3, "disagree": 0}, "mean_difference": -0.06, "mean_absolute_difference_as_percent_of_the_mean_size": 6.9, "mean_absolute_difference_in_changes_between_members_as_percent_of_their_mean_size": 30.4}, "RPBE against r²SCAN+rVV10": {"on_each_member's_sign": {"agree": 3, "disagree": 0}, "on_each_pair's_order": {"agree": 2, "disagree": 1}, "mean_difference": -0.0867, "mean_absolute_difference_as_percent_of_the_mean_size": 26.8, "mean_absolute_difference_in_changes_between_members_as_percent_of_their_mean_size": 213.0}, "ωB97M-V on a cluster against r²SCAN+rVV10": {"on_each_member's_sign": {"agree": 3, "disagree": 0}, "on_each_pair's_order": {"agree": 2, "disagree": 1}, "mean_difference": 0.0833, "mean_absolute_difference_as_percent_of_the_mean_size": 9.6, "mean_absolute_difference_in_changes_between_members_as_percent_of_their_mean_size": 47.8}, "CCSD(T) on a cluster against r²SCAN+rVV10": {"on_each_member's_sign": {"agree": 2, "disagree": 0}, "on_each_pair's_order": {"agree": 1, "disagree": 0}, "mean_difference": 0.1, "mean_absolute_difference_as_percent_of_the_mean_size": 12.5, "mean_absolute_difference_in_changes_between_members_as_percent_of_their_mean_size": 50.0}}}, {"quantity": "the largest rise on the whole way from the reactants to the products, any desorption included, in eV", "methods_and_checks": ["Plane-wave PAW DFT on slabs in VASP 6.6.1, with no zero-point terms. A learned potential proposed the structures, r²SCAN+rVV10 converged them, and any other method is a single point on those. This sort of step missed our check against measurements. Against 4 measured apparent activation energies, of silanes with silica's OH and of water with Al–CH₃, with zero-point terms added, r²SCAN+rVV10 was off by 0.27 eV on average (31% of their mean size), and too low in 2. On the same structures the error was 0.26 eV (30%) in HSE06-D3(BJ), 0.28 eV (33%) in rev-vdW-DF2, 0.48 eV (56%) in RPBE. Of 5 differences over 0.3 eV between those cases, r²SCAN+rVV10 had the right sign in 3, and was off by 0.45 eV (55%) on average. One reference was measured in supercritical CO₂, and one is our slope through two measured rates. No barrier of a metal precursor, or on a nitride, was checked. As a rough test of energies, one molecule's ligand exchanges in r²SCAN+rVV10 released this share of a whole cycle's measured heat, which includes the film's condensation: 72% for Al₂O₃. These checks, and any counts of repeated searches, are from calculations in our DFT code, another code. On our DFT code's structures for 81 cases, VASP's barriers and energies differed from that code's by a mean 0.016 eV in r²SCAN+rVV10 (1.4% of their mean size), by 0.009 eV or less in HSE06-D3(BJ) and RPBE (under 1%), and by 0.031 eV in rev-vdW-DF2 (3%). In the 38 quickest of 64 cases that were repeated whole, r²SCAN+rVV10's values differed by a median 0.013 eV (1%). But three of those searches ended with another path or site, and had values up to fourfold, or 1.5 eV, apart. RPBE has no dispersion term, so can put a state that dispersion binds, as it does a large adsorbed molecule, far too high. The methods' agreement is therefore also counted without it. A value “on a cluster” is a hybrid's on the slab, corrected to the named method on a cluster that is cut from it, and so isn't independent of that hybrid's."], "members": [{"member": "Si", "note": "Its own record lists a doubt.", "r²SCAN+rVV10": 0.82, "CCSD(T) on a cluster": 0.93, "HSE06-D3(BJ)": 0.84, "rev-vdW-DF2": 0.8, "RPBE": 1.29, "ωB97M-V on a cluster": 0.83}, {"member": "Ti", "r²SCAN+rVV10": 0.78, "CCSD(T) on a cluster": 0.87, "HSE06-D3(BJ)": 0.8, "rev-vdW-DF2": 0.69, "RPBE": 0.92, "ωB97M-V on a cluster": 0.9}, {"member": "Zr", "note": "Its own record lists a doubt.", "r²SCAN+rVV10": 1.32, "HSE06-D3(BJ)": 1.23, "rev-vdW-DF2": 1.16, "RPBE": 0.74, "ωB97M-V on a cluster": 1.28}], "agreement": {"margin": 0.03, "all methods but CCSD(T) on a cluster and RPBE and ωB97M-V on a cluster": {"on_each_member's_sign": {"agree": 3, "disagree": 0}, "on_each_pair's_order": {"agree": 3, "disagree": 0}}, "all methods": {"on_each_member's_sign": {"agree": 3, "disagree": 0}, "on_each_pair's_order": {"agree": 0, "disagree": 3}}, "HSE06-D3(BJ) against r²SCAN+rVV10": {"on_each_member's_sign": {"agree": 3, "disagree": 0}, "on_each_pair's_order": {"agree": 3, "disagree": 0}, "mean_difference": -0.0167, "mean_absolute_difference_as_percent_of_the_mean_size": 4.5, "mean_absolute_difference_in_changes_between_members_as_percent_of_their_mean_size": 20.4}, "rev-vdW-DF2 against r²SCAN+rVV10": {"on_each_member's_sign": {"agree": 3, "disagree": 0}, "on_each_pair's_order": {"agree": 3, "disagree": 0}, "mean_difference": -0.09, "mean_absolute_difference_as_percent_of_the_mean_size": 9.2, "mean_absolute_difference_in_changes_between_members_as_percent_of_their_mean_size": 25.9}, "RPBE against r²SCAN+rVV10": {"on_each_member's_sign": {"agree": 3, "disagree": 0}, "on_each_pair's_order": {"agree": 1, "disagree": 2}, "mean_difference": 0.01, "mean_absolute_difference_as_percent_of_the_mean_size": 40.8, "mean_absolute_difference_in_changes_between_members_as_percent_of_their_mean_size": 194.4}, "ωB97M-V on a cluster against r²SCAN+rVV10": {"on_each_member's_sign": {"agree": 3, "disagree": 0}, "on_each_pair's_order": {"agree": 2, "disagree": 1}, "mean_difference": 0.03, "mean_absolute_difference_as_percent_of_the_mean_size": 5.8, "mean_absolute_difference_in_changes_between_members_as_percent_of_their_mean_size": 29.6}, "CCSD(T) on a cluster against r²SCAN+rVV10": {"on_each_member's_sign": {"agree": 2, "disagree": 0}, "on_each_pair's_order": {"agree": 1, "disagree": 0}, "mean_difference": 0.1, "mean_absolute_difference_as_percent_of_the_mean_size": 12.5, "mean_absolute_difference_in_changes_between_members_as_percent_of_their_mean_size": 50.0}}}, {"quantity": "the saddle's energy from the gas, in eV", "methods_and_checks": ["Plane-wave PAW DFT on slabs in VASP 6.6.1, with no zero-point terms. A learned potential proposed the structures, r²SCAN+rVV10 converged them, and any other method is a single point on those. This sort of step missed our check against measurements. Against 4 measured apparent activation energies, of silanes with silica's OH and of water with Al–CH₃, with zero-point terms added, r²SCAN+rVV10 was off by 0.27 eV on average (31% of their mean size), and too low in 2. On the same structures the error was 0.26 eV (30%) in HSE06-D3(BJ), 0.28 eV (33%) in rev-vdW-DF2, 0.48 eV (56%) in RPBE. Of 5 differences over 0.3 eV between those cases, r²SCAN+rVV10 had the right sign in 3, and was off by 0.45 eV (55%) on average. One reference was measured in supercritical CO₂, and one is our slope through two measured rates. No barrier of a metal precursor, or on a nitride, was checked. As a rough test of energies, one molecule's ligand exchanges in r²SCAN+rVV10 released this share of a whole cycle's measured heat, which includes the film's condensation: 72% for Al₂O₃. These checks, and any counts of repeated searches, are from calculations in our DFT code, another code. On our DFT code's structures for 81 cases, VASP's barriers and energies differed from that code's by a mean 0.016 eV in r²SCAN+rVV10 (1.4% of their mean size), by 0.009 eV or less in HSE06-D3(BJ) and RPBE (under 1%), and by 0.031 eV in rev-vdW-DF2 (3%). In the 38 quickest of 64 cases that were repeated whole, r²SCAN+rVV10's values differed by a median 0.013 eV (1%). But three of those searches ended with another path or site, and had values up to fourfold, or 1.5 eV, apart. RPBE has no dispersion term, so can put a state that dispersion binds, as it does a large adsorbed molecule, far too high. The methods' agreement is therefore also counted without it. A value “on a cluster” is a hybrid's on the slab, corrected to the named method on a cluster that is cut from it, and so isn't independent of that hybrid's."], "members": [{"member": "Si", "note": "Its own record lists a doubt.", "r²SCAN+rVV10": 0.35, "CCSD(T) on a cluster": 0.45, "HSE06-D3(BJ)": 0.33, "rev-vdW-DF2": 0.38, "RPBE": 1.29, "ωB97M-V on a cluster": 0.35}, {"member": "Ti", "r²SCAN+rVV10": -0.04, "CCSD(T) on a cluster": 0.01, "HSE06-D3(BJ)": -0.06, "rev-vdW-DF2": 0.03, "RPBE": 0.92, "ωB97M-V on a cluster": 0.0}, {"member": "Zr", "note": "Its own record lists a doubt.", "r²SCAN+rVV10": -0.56, "HSE06-D3(BJ)": -0.54, "rev-vdW-DF2": -0.42, "RPBE": 0.69, "ωB97M-V on a cluster": -0.64}], "agreement": {"margin": 0.03, "all methods but CCSD(T) on a cluster and RPBE and ωB97M-V on a cluster": {"on_each_member's_sign": {"agree": 2, "disagree": 0, "too_close_to_tell": 1}, "on_each_pair's_order": {"agree": 3, "disagree": 0}}, "all methods": {"on_each_member's_sign": {"agree": 1, "disagree": 2}, "on_each_pair's_order": {"agree": 3, "disagree": 0}}, "HSE06-D3(BJ) against r²SCAN+rVV10": {"on_each_member's_sign": {"agree": 3, "disagree": 0}, "on_each_pair's_order": {"agree": 3, "disagree": 0}, "mean_difference": -0.00667, "mean_absolute_difference_as_percent_of_the_mean_size": 6.3, "mean_absolute_difference_in_changes_between_members_as_percent_of_their_mean_size": 4.4}, "rev-vdW-DF2 against r²SCAN+rVV10": {"on_each_member's_sign": {"agree": 2, "disagree": 0, "too_close_to_tell": 1}, "on_each_pair's_order": {"agree": 3, "disagree": 0}, "mean_difference": 0.08, "mean_absolute_difference_as_percent_of_the_mean_size": 25.3, "mean_absolute_difference_in_changes_between_members_as_percent_of_their_mean_size": 12.1}, "RPBE against r²SCAN+rVV10": {"on_each_member's_sign": {"agree": 1, "disagree": 2}, "on_each_pair's_order": {"agree": 3, "disagree": 0}, "mean_difference": 1.05, "mean_absolute_difference_as_percent_of_the_mean_size": 331.6, "mean_absolute_difference_in_changes_between_members_as_percent_of_their_mean_size": 34.1}, "ωB97M-V on a cluster against r²SCAN+rVV10": {"on_each_member's_sign": {"agree": 2, "disagree": 0, "too_close_to_tell": 1}, "on_each_pair's_order": {"agree": 3, "disagree": 0}, "mean_difference": -0.0133, "mean_absolute_difference_as_percent_of_the_mean_size": 12.6, "mean_absolute_difference_in_changes_between_members_as_percent_of_their_mean_size": 13.2}, "CCSD(T) on a cluster against r²SCAN+rVV10": {"on_each_member's_sign": {"agree": 1, "disagree": 0, "too_close_to_tell": 1}, "on_each_pair's_order": {"agree": 1, "disagree": 0}, "mean_difference": 0.075, "mean_absolute_difference_as_percent_of_the_mean_size": 38.5, "mean_absolute_difference_in_changes_between_members_as_percent_of_their_mean_size": 12.8}}}, {"quantity": "the adsorption energy, in eV", "methods_and_checks": ["Plane-wave PAW DFT on slabs in VASP 6.6.1, with no zero-point terms. A learned potential proposed the structures, r²SCAN+rVV10 converged them, and any other method is a single point on those. This sort of step missed our check against measurements. Against 4 measured apparent activation energies, of silanes with silica's OH and of water with Al–CH₃, with zero-point terms added, r²SCAN+rVV10 was off by 0.27 eV on average (31% of their mean size), and too low in 2. On the same structures the error was 0.26 eV (30%) in HSE06-D3(BJ), 0.28 eV (33%) in rev-vdW-DF2, 0.48 eV (56%) in RPBE. Of 5 differences over 0.3 eV between those cases, r²SCAN+rVV10 had the right sign in 3, and was off by 0.45 eV (55%) on average. One reference was measured in supercritical CO₂, and one is our slope through two measured rates. No barrier of a metal precursor, or on a nitride, was checked. As a rough test of energies, one molecule's ligand exchanges in r²SCAN+rVV10 released this share of a whole cycle's measured heat, which includes the film's condensation: 72% for Al₂O₃. These checks, and any counts of repeated searches, are from calculations in our DFT code, another code. On our DFT code's structures for 81 cases, VASP's barriers and energies differed from that code's by a mean 0.016 eV in r²SCAN+rVV10 (1.4% of their mean size), by 0.009 eV or less in HSE06-D3(BJ) and RPBE (under 1%), and by 0.031 eV in rev-vdW-DF2 (3%). In the 38 quickest of 64 cases that were repeated whole, r²SCAN+rVV10's values differed by a median 0.013 eV (1%). But three of those searches ended with another path or site, and had values up to fourfold, or 1.5 eV, apart. RPBE has no dispersion term, so can put a state that dispersion binds, as it does a large adsorbed molecule, far too high. The methods' agreement is therefore also counted without it. A value “on a cluster” is a hybrid's on the slab, corrected to the named method on a cluster that is cut from it, and so isn't independent of that hybrid's."], "members": [{"member": "Si", "note": "Its own record lists a doubt.", "r²SCAN+rVV10": -0.47, "CCSD(T) on a cluster": -0.49, "HSE06-D3(BJ)": -0.5, "rev-vdW-DF2": -0.42, "RPBE": 0.25, "ωB97M-V on a cluster": -0.48}, {"member": "Ti", "r²SCAN+rVV10": -0.82, "CCSD(T) on a cluster": -0.86, "HSE06-D3(BJ)": -0.86, "rev-vdW-DF2": -0.66, "RPBE": 0.35, "ωB97M-V on a cluster": -0.9}, {"member": "Zr", "note": "Its own record lists a doubt.", "r²SCAN+rVV10": -1.57, "HSE06-D3(BJ)": -1.59, "rev-vdW-DF2": -1.36, "RPBE": -0.05, "ωB97M-V on a cluster": -1.77}], "agreement": {"margin": 0.03, "all methods but CCSD(T) on a cluster and RPBE and ωB97M-V on a cluster": {"on_each_member's_sign": {"agree": 3, "disagree": 0}, "on_each_pair's_order": {"agree": 3, "disagree": 0}}, "all methods": {"on_each_member's_sign": {"agree": 1, "disagree": 2}, "on_each_pair's_order": {"agree": 2, "disagree": 1}}, "HSE06-D3(BJ) against r²SCAN+rVV10": {"on_each_member's_sign": {"agree": 3, "disagree": 0}, "on_each_pair's_order": {"agree": 3, "disagree": 0}, "mean_difference": -0.03, "mean_absolute_difference_as_percent_of_the_mean_size": 3.1, "mean_absolute_difference_in_changes_between_members_as_percent_of_their_mean_size": 1.8}, "rev-vdW-DF2 against r²SCAN+rVV10": {"on_each_member's_sign": {"agree": 3, "disagree": 0}, "on_each_pair's_order": {"agree": 3, "disagree": 0}, "mean_difference": 0.14, "mean_absolute_difference_as_percent_of_the_mean_size": 14.7, "mean_absolute_difference_in_changes_between_members_as_percent_of_their_mean_size": 14.5}, "RPBE against r²SCAN+rVV10": {"on_each_member's_sign": {"agree": 1, "disagree": 2}, "on_each_pair's_order": {"agree": 2, "disagree": 1}, "mean_difference": 1.14, "mean_absolute_difference_as_percent_of_the_mean_size": 119.2, "mean_absolute_difference_in_changes_between_members_as_percent_of_their_mean_size": 72.7}, "ωB97M-V on a cluster against r²SCAN+rVV10": {"on_each_member's_sign": {"agree": 3, "disagree": 0}, "on_each_pair's_order": {"agree": 3, "disagree": 0}, "mean_difference": -0.0967, "mean_absolute_difference_as_percent_of_the_mean_size": 10.1, "mean_absolute_difference_in_changes_between_members_as_percent_of_their_mean_size": 17.3}, "CCSD(T) on a cluster against r²SCAN+rVV10": {"on_each_member's_sign": {"agree": 2, "disagree": 0}, "on_each_pair's_order": {"agree": 1, "disagree": 0}, "mean_difference": -0.03, "mean_absolute_difference_as_percent_of_the_mean_size": 4.7, "mean_absolute_difference_in_changes_between_members_as_percent_of_their_mean_size": 5.7}}}, {"quantity": "the reaction energy, in eV", "methods_and_checks": ["Plane-wave PAW DFT on slabs in VASP 6.6.1, with no zero-point terms. A learned potential proposed the structures, r²SCAN+rVV10 converged them, and any other method is a single point on those. This sort of step missed our check against measurements. Against 4 measured apparent activation energies, of silanes with silica's OH and of water with Al–CH₃, with zero-point terms added, r²SCAN+rVV10 was off by 0.27 eV on average (31% of their mean size), and too low in 2. On the same structures the error was 0.26 eV (30%) in HSE06-D3(BJ), 0.28 eV (33%) in rev-vdW-DF2, 0.48 eV (56%) in RPBE. Of 5 differences over 0.3 eV between those cases, r²SCAN+rVV10 had the right sign in 3, and was off by 0.45 eV (55%) on average. One reference was measured in supercritical CO₂, and one is our slope through two measured rates. No barrier of a metal precursor, or on a nitride, was checked. As a rough test of energies, one molecule's ligand exchanges in r²SCAN+rVV10 released this share of a whole cycle's measured heat, which includes the film's condensation: 72% for Al₂O₃. These checks, and any counts of repeated searches, are from calculations in our DFT code, another code. On our DFT code's structures for 81 cases, VASP's barriers and energies differed from that code's by a mean 0.016 eV in r²SCAN+rVV10 (1.4% of their mean size), by 0.009 eV or less in HSE06-D3(BJ) and RPBE (under 1%), and by 0.031 eV in rev-vdW-DF2 (3%). In the 38 quickest of 64 cases that were repeated whole, r²SCAN+rVV10's values differed by a median 0.013 eV (1%). But three of those searches ended with another path or site, and had values up to fourfold, or 1.5 eV, apart. RPBE has no dispersion term, so can put a state that dispersion binds, as it does a large adsorbed molecule, far too high. The methods' agreement is therefore also counted without it. A value “on a cluster” is a hybrid's on the slab, corrected to the named method on a cluster that is cut from it, and so isn't independent of that hybrid's."], "members": [{"member": "Si", "note": "Its own record lists a doubt.", "r²SCAN+rVV10": -0.57, "HSE06-D3(BJ)": -0.59, "rev-vdW-DF2": -0.48, "RPBE": 0.11}, {"member": "Ti", "r²SCAN+rVV10": -0.25, "CCSD(T) on a cluster": -0.42, "HSE06-D3(BJ)": -0.35, "rev-vdW-DF2": -0.19, "RPBE": 0.33, "ωB97M-V on a cluster": -0.41}, {"member": "Zr", "note": "Its own record lists a doubt. In RPBE another of its products lies lower.", "r²SCAN+rVV10": -0.61, "HSE06-D3(BJ)": -0.65, "rev-vdW-DF2": -0.5, "RPBE": 0.39}], "agreement": {"margin": 0.03, "all methods but RPBE and CCSD(T) on a cluster and ωB97M-V on a cluster": {"on_each_member's_sign": {"agree": 3, "disagree": 0}, "on_each_pair's_order": {"agree": 2, "disagree": 0, "too_close_to_tell": 1}}, "all methods": {"on_each_member's_sign": {"agree": 0, "disagree": 3}, "on_each_pair's_order": {"agree": 1, "disagree": 2}}, "HSE06-D3(BJ) against r²SCAN+rVV10": {"on_each_member's_sign": {"agree": 3, "disagree": 0}, "on_each_pair's_order": {"agree": 3, "disagree": 0}, "mean_difference": -0.0533, "mean_absolute_difference_as_percent_of_the_mean_size": 11.2, "mean_absolute_difference_in_changes_between_members_as_percent_of_their_mean_size": 22.2}, "rev-vdW-DF2 against r²SCAN+rVV10": {"on_each_member's_sign": {"agree": 3, "disagree": 0}, "on_each_pair's_order": {"agree": 2, "disagree": 0, "too_close_to_tell": 1}, "mean_difference": 0.0867, "mean_absolute_difference_as_percent_of_the_mean_size": 18.2, "mean_absolute_difference_in_changes_between_members_as_percent_of_their_mean_size": 13.9}, "RPBE against r²SCAN+rVV10": {"on_each_member's_sign": {"agree": 0, "disagree": 3}, "on_each_pair's_order": {"agree": 1, "disagree": 2}, "mean_difference": 0.753, "mean_absolute_difference_as_percent_of_the_mean_size": 158.0, "mean_absolute_difference_in_changes_between_members_as_percent_of_their_mean_size": 116.7}}}]}